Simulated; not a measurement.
{"formula": "HgZn3O4", "space_group": "Pmn2_1", "property": "electronic permittivity and Born charges", "method": {"name": "HSE06 perturbation theory, with the ions held, on the structure from r²SCAN", "program": "dft", "known_error": "In our tests of HSE06 on 19 crystals without moments, the electronic permittivity was typically 2% from the measured one, and at worst 35% too low."}, "notes": ["The indices and the reflectance, at normal incidence, hold well below the gap and above the vibrations, and the polarisability is by Clausius and Mossotti's relation. A single permittivity is a mean over directions, and the single index and the reflectance follow from the mean electronic permittivity. The principal indices are listed lowest first, and the birefringence is their spread.", "Tensors have x along a and y in the plane of a and b, and a Born tensor is that of the atom at its site's listed position, with a row for each direction of the field. An element's sites are numbered in the structure's order.", "The structure's stability wasn't tested in HSE06.", "The remaining notes are on the crystal's structure and ground state.", "The ground state's two gaps alone don't show whether spin–orbit coupling has inverted the bands.", "The gap of an oxide of Zn, Cd, In or tetravalent Sn in r²SCAN is often half the real one."], "caution": "Some of these results are doubtful; see the notes after them.", "structure": {"cell": {"a": 6.677, "b": 5.777, "c": 5.411}, "sites": [["Hg", "2a", 0, 0.1637, 0], ["Zn", "2a", 0, 0.8217, 0.4977], ["Zn", "4b", 0.2486, 0.336, 0.4956], ["O", "2a", 0, 0.157, 0.4234], ["O", "2a", 0, 0.7935, 0.861], ["O", "4b", 0.2266, 0.6501, 0.3578]], "relaxed_in": "r²SCAN", "starting_structure": "a calculated one from the Alexandria database"}, "values": {"electronic_permittivity": 4.7, "refractive_index": 2.17, "principal_refractive_indices": [2.15, 2.165, 2.189], "birefringence": 0.038, "reflectance_below_the_gap": 0.136, "electronic_polarisability_Å3_per_formula_unit": 13.8, "electronic_permittivity_tensor": [[4.69, 0, 0], [0, 4.62, 0], [0, 0, 4.79]], "born_charges_e": [{"site": "Hg", "mean": 2.58, "tensor": [[2.5, 0, 0], [0, 2.5, 0.01], [0, 0.01, 2.74]]}, {"site": "Zn1", "mean": 2.16, "tensor": [[2.23, 0, 0], [0, 2.06, 0.17], [0, -0.23, 2.17]]}, {"site": "Zn2", "mean": 2.18, "tensor": [[2.16, 0.15, -0.21], [-0.22, 2.23, -0.07], [0.2, 0.13, 2.17]]}, {"site": "O1", "mean": -2.28, "tensor": [[-2.15, 0, 0], [0, -2.15, 0], [0, 0.01, -2.54]]}, {"site": "O2", "mean": -2.25, "tensor": [[-2.17, 0, 0], [0, -2.35, -0.07], [0, 0, -2.24]]}, {"site": "O3", "mean": -2.29, "tensor": [[-2.37, -0.14, -0.06], [0, -2.26, -0.03], [-0.03, 0, -2.23]]}]}, "ground_state": {"method": "r²SCAN", "program": "dft", "energy_above_hull_meV_per_atom": 54, "magnetic_order": "none"}, "notes_on_the_results": {"notes": ["Those differ slightly, which adds to the error of any difference between the runs, and can by itself fail a check.", "The field's first k-mesh was too coarse, so HSE06's response is from a finer one.", "Where the gap without exact exchange is narrow or closed, as it is here, HSE06's electronic permittivity can be far off.", "Spin–orbit coupling may invert the bands, and these values, which leave it out, could then be far off."]}, "run_times": {"this_property": ["HSE06 single point (16 atoms, 36 k-points): 27 s on 16 vCPUs (AMD EPYC).", "HSE06 DFPT permittivity and Born charges with their ground state (16 atoms, 36 k-points): 23 min on 16 vCPUs (AMD EPYC).", "HSE06 DFPT permittivity and Born charges with their ground state (16 atoms, 192 k-points, further k-points of its own for the field's response): 11 min on 32 vCPUs (AMD EPYC).", "Together these used 12 vCPU-hours."]}}